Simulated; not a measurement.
{"formula": "Sc4SeS3", "space_group": "Cmmm", "property": "Bader charges", "method": {"name": "r²SCAN, with Bader's analysis of the density", "program": "our DFT code", "known_error": "In our tests on over 100 crystals, our DFT code's and VASP's mean charges of an element differed by 0.01 e in the median, and by about 0.3 e at most, in perchlorates, where our DFT code's match a calculation with all the electrons."}, "notes": ["Sites are numbered by element in the order of the structure's list, and are given only where an element's atoms differ by 0.05 e or more.", "A Bader charge is not an oxidation state: in a salt it's usually smaller, and in an alloy it also counts how the atoms share the space.", "Our own script averages the atoms' charges, and gives any maximum of the density on a bond between two like atoms of a non-metal or metalloid to those atoms.", "Electrons between the atoms, as in an electride, count as an atom's unless the density has a maximum there."], "caution": "The crystal's structure or ground state is in some doubt; see the notes after the results.", "structure": {"cell": {"a": 7.48, "b": 10.549, "c": 3.724}, "sites": [["Sc", "4g", 0.2283, 0, 0], ["Sc", "4j", 0, 0.2384, 0.5], ["Se", "2c", 0.5, 0, 0.5], ["S", "2d", 0, 0, 0.5], ["S", "4e", 0.25, 0.25, 0]], "relaxed_in": "r²SCAN", "starting_structure": "a calculated one from the Alexandria database"}, "values": {"mean_charges_e": {"Sc": 1.61, "Se": -1.44, "S": -1.67}, "charges_of_unlike_sites_e": {"S1": -1.81, "S2": -1.6}, "mean_basin_volumes_Å3": {"Sc": 10.9, "Se": 28.3, "S": 24.9}}, "ground_state": {"method": "r²SCAN", "program": "our DFT code", "energy_above_hull_meV_per_atom": 32, "magnetic_order": "none"}, "notes_on_the_results": {"notes": ["The remaining notes are on the crystal's structure and ground state.", "Another structure of this formula, one built by analogy with a form of Y₄SeS₃, in space group P6_3/mmc, lies 21 meV per atom below the crystal."]}, "run_times": {"this_property": ["Our DFT code, r²SCAN single point with Bader charges (8 atoms, 600 k-points): 20 s on 4 vCPUs (AMD EPYC)."]}}